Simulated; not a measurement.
{"formula": "Ba2Zn2As2O", "space_group": "P6_3/mmc", "property": "large polarons", "method": {"name": "r²SCAN, by Fröhlich's model and Feynman's solution of it, from the band masses, the Born charges and the vibrations at Γ", "program": "dft", "known_error": "In our tests on six simple semiconductors and halides, the electrons' coupling lay within 20% of the value that follows from measurements in five (listed by Devreese, arXiv:cond-mat/0004497) and was half of it in CuCl (whose measured phonon we took from memory), and holes, edges of d or f bands and compounds of Pb, Bi or Po weren't tested."}, "notes": ["Spin–orbit coupling is left out. Where an edge is made of the levels of As, other than s levels, it can change that carrier's mass severalfold, and the other values change with the mass.", "Masses are in electron masses, at the polar phonons' energy from each band edge, and α is the Fröhlich coupling. The model leaves out short-range forces, which can trap a carrier whatever its α.", "The remaining notes are on the crystal's structure and ground state.", "The gap of an oxide of Zn, Cd, In or tetravalent Sn in r²SCAN is often half the real one."], "caution": "Some of these results are doubtful; see the notes after them.", "structure": {"cell": {"a": 4.395, "c": 19.473}, "sites": [["Ba", "2a", 0, 0, 0], ["Ba", "2b", 0, 0, 0.25], ["Zn", "4f", "1/3", "2/3", 0.1437], ["As", "4f", "1/3", "2/3", 0.6113], ["O", "2c", "1/3", "2/3", 0.25]], "relaxed_in": "r²SCAN", "starting_structure": "a calculated one from the Open Quantum Materials Database"}, "values": {"electron_frohlich_coupling": 0.348, "electron_polaron_binding_meV": 10, "electron_polaron_mass_m_e": 0.08, "hole_frohlich_coupling": 0.677, "hole_polaron_binding_meV": 20, "hole_polaron_mass_m_e": 0.46, "mean_longitudinal_polar_phonon_meV": 30}, "ground_state": {"method": "r²SCAN", "program": "dft", "energy_above_hull_meV_per_atom": 0, "magnetic_order": "none"}, "notes_on_the_results": {"notes": ["ε∞ is 9.83 and ε₀ is 19.4, and 1/ε∞ − 1/ε₀, as a mean over directions, is 0.0520. The longitudinal polar modes that screen most lie between 16 and 54 meV. One mean stands for them only roughly.", "Electrons, at Γ: the conductivity mass is 0.075, and α uses ⟨√m⟩² = 0.084. Summed over the polar modes, α is 0.35, and with a mean phonon of 30 meV the length √(ħ/2mω) is 39.1 Å. The polaron is bound by 10.4 meV, and its mass is 0.080. By direction and band, the masses run from about 0.055 to 0.25 or more, so one mass stands for them only roughly.", "Holes, at Γ: the conductivity mass is 0.40, and α uses ⟨√m⟩² = 0.32, over 2 bands. Summed over the polar modes, α is 0.68, and with a mean phonon of 30 meV the length √(ħ/2mω) is 19.9 Å. The polaron is bound by 20.4 meV, and its mass is 0.46. With the band's anisotropy, the coupling is taken to add to the polaron's mass as α = 0.78 would in a round band. By direction and band, the masses run from about 0.048 to 1.0 or more, so one mass stands for them only roughly.", "With so narrow a calculated gap, ε∞ and a light band's mass can be far off, and the polarons' values with them."]}, "run_times": {"this_property": ["r²SCAN DFPT Γ-point phonons, permittivity and Born charges with their ground state (14 atoms, 98 k-points, 242-point k-mesh for the density and further k-points of its own for the field's response): 2.2 min on 16 vCPUs (Intel Xeon).", "r²SCAN single point with band energies (14 atoms, 98 k-points, bands at 42 k-points): 10 s on 16 vCPUs (Intel Xeon).", "Together these used 38 vCPU-minutes."]}}